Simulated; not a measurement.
{"property": "core-level binding energies and their shifts (XPS)", "surface": "amorphous HfO₂ with 6.7 OH per nm²", "species": "MoOCl4 (tetrachlorooxomolybdenum), adsorbed whole. Its Mo is bonded to 1 O of the surface; 1 of its Cl is bonded to 1 Hf of the surface. It accepts 2 hydrogen bonds. Within the slab 1 Hf–O and 1 O–H bonds opened and 1 Hf–O and 1 O–H bonds formed.", "structure_from": "r²SCAN+rVV10 in our DFT code relaxed it, after a search with a learned potential. It's the lowest structure found in which the adsorbate stays whole, but the search also met a lower product of a reaction. In that functional it lies at -2.17 eV from the clean slab and the free adsorbate.", "series": ["Core levels after adsorption of compounds of Mo on amorphous HfO₂ with 6.7 OH per nm², changing the ligands", "Core levels after adsorption of MoOCl4 on hydroxylated amorphous oxides, changing the oxide"], "slab": "The slab was cut from a glass that the learned potential PET-MAD-S 1.6 quenched from the melt, and that r²SCAN+rVV10 relaxed to zero stress. Its lower part is held, and carries three split water molecules. That potential placed the water, and annealed the slab, and r²SCAN+rVV10 then chose among several forms. Here its cell has 64 O, 28 Hf, 14 H, Mo and 4 Cl in all, on 1.19 nm², which makes 0.84 of the added species per nm². This is one patch of 1.2 nm² of one glass, whose sites differ from each other and from other patches'.", "definition": "A binding energy is the energy that takes one electron out of that atom's core shell, with the other electrons relaxed and the nuclei held, as in the main line of an X-ray photoelectron spectrum (XPS). It counts from the clean face's vacuum level, with the substrate's own lines held where they are on the clean face, as spectra are aligned in practice. A measured spectrum counts from the sample's Fermi level, and so lies several eV lower, so it's the distances between the lines here, the substrate's included, that compare with one. A shift is this line less the other, so that a positive one is a higher binding energy. Its initial-state part is the change in the depth of the shell's Kohn–Sham level without a hole, and its final-state part is the rest, which is negative where the hole is better screened. Satellites, multiplets and vibrations are left out.", "method": "Plane-wave PAW DFT in VASP 6.6.1, in r²SCAN, HSE06 and PBEsol, all on that one structure, with a cutoff of 450 eV, real-space projectors, Gaussian smearing of 0.05 eV, the Γ point, and the Coulomb kernel cut off across the vacuum. The PAW files are O, Hf_sv_GW, H, Mo_sv and Cl_GW. Each energy is the difference of two self-consistent total energies, with and without the hole (ΔSCF). The hole is spherical and has no spin, and the rest of the core is frozen. The runs have no spin. The electron leaves the slab. Our own classical correction turns the thin slab, with a hole in every cell, into a thick solid with one hole. It treats the hole as a charge in a layered dielectric (after Komsa and Pasquarello, Phys. Rev. Lett. 110, 095505, 2013), whose permittivity is the slab's own answer to a field in r²SCAN. With a hole the bands' fillings are held, with few or no empty bands, so VASP's warnings of too few bands and of their order are expected. The energy is minimised until a step gains under 3 meV, or for at most 16 steps (twice, if those still gain over 30), in PBEsol from the ground state's orbitals, and then in each other functional from the last one's. That aims at the state which grows out of the ground state, though where the hole pulls an empty level down, electrons can drift into it. Charges are Bader's, from critic2, and count the hole's own. They're only a rough guide to a shift, since a hole makes its atom's basin swell, and the border between two atoms of one element moves easily. So a species' gain of Bader electrons overstates what the hole draws from the slab, most of all where its atom is bonded to the surface. A bond here is a distance within about 0.4 Å of the sum of two covalent radii.", "scale": "", "known_errors": "Our lab check was on OH, water and small molecules on oxides, half of them on TiO₂. r²SCAN missed 14 measured shifts between two lines of one element in one sample by 0.30 eV on average, or 11% of their mean size (HSE06 by 0.31 eV and PBEsol by 0.29 eV), and by 1.1 at most, and had the right sign in 14 of the 14 of 0.2 eV or more. It missed 4 distances between lines of unlike elements by 0.34 eV on average, or 0.16% (HSE06 by 0.26 eV and PBEsol by 0.53 eV), and by 0.5 at most. That met our own marks. It had no case like this one, with such a species on this sort of substrate, so these values' errors may be larger. A transition metal's own line in a compound is less sure: r²SCAN missed 6 measured shifts of Ti, Cr, Fe and Co between gases by 0.45 eV on average, or 18% (HSE06 by 0.30 eV). The scale of Mo and Hf is set in a metallic crystal, and carries over to other materials less well. On such scales r²SCAN's binding energies of gases were off from measurements by -0.1 to +0.1 eV for Sn, -1.2 to -0.3 eV for Ti, -1.1 to -0.3 eV for Cr, +0.3 to +0.4 eV for Fe and +0.2 to +0.9 eV for Co (at most 0.3%), and no other element was tested. A distance between such a line and another element's has that error too, and shifts between like compounds should be surer. On the molecules by which we chose the PAW files, r²SCAN's shifts differed on average from those of all-electron PySCF, whose whole core relaxes, by 0.17 eV for Mo (3%; 4 molecules; 0.04 eV in the final-state part alone), 0.09 eV for Cl (3%; 7 molecules; 0.03 eV in the final-state part alone), 0.03 eV for O (2%; 8 molecules; 0.05 eV in the final-state part alone) and 0.04 eV for Hf (2%; 3 molecules; 0.25 eV in the final-state part alone). In tests on a few insulators and semiconductors, a line moved by 0.03 eV on average and 0.16 at most with the holes twice as far apart, at the same coverage (21 holes, in PBEsol); by 0.03 eV on average and 0.10 at most with a thicker slab (9 holes, in PBEsol); by 0.01 eV on average and 0.08 at most with a finer k-mesh (15 holes, in PBEsol); by 0.03 eV on average and 0.13 at most with a cutoff of 600 eV and exact projectors (9 holes, in r²SCAN). Between our thin slabs of one compound, the distance of the substrate's own lines from each other varies by up to about 0.4 eV (0.7 in SrTiO₃). No shift of a surface species from a free molecule was checked against measurements, and such a one also has the error of the face's vacuum level. The lines are for this coverage, and include the field of the species in the other cells. In three PBEsol tests outside metals, a quarter of the coverage moved a line by 0.14 to 0.37 eV, or 14 to 27% of the species' change to the vacuum level. A line also depends on its structure: bonds 0.02 Å shorter moved one molecule's Hf 4f by 0.22 eV.", "not_calculated": "The lines of 3 further sorts of atom in or beside the species.", "substrate": {"about": "Its own lines are of a hole on one atom near the clean slab's middle, which is only 6 Å under its outermost atoms, moved by their initial-state shifts to the mean of that element's atoms there.", "binding_energy_eV": {"Hf 4f7/2": {"r²SCAN": 20.53, "HSE06": 20.5, "PBEsol": 20.19}, "O 1s": {"r²SCAN": 534.35, "HSE06": 534.35, "PBEsol": 534.51}}, "standard_deviation_of_those_atoms'_levels_in_r²SCAN_eV": {"Hf": 0.2, "O": 0.3}, "electronic_permittivity_in_the_slab's_middle_in_r²SCAN": 4.4, "change_of_the_vacuum_level_from_the_clean_face's_in_r²SCAN_eV": 0.67}, "lines": [{"line": "Mo 3d5/2", "atom": "Mo1", "which_is": "Mo in MoOCl4, bonded to O and 4 Cl, and to O of the surface", "atoms_like_it_with_itself": 1, "bond_lengths_ang": {"O": [1.68], "Cl": [2.28, 2.3, 2.57, 2.62], "surface O": [1.84]}, "height_over_the_clean_face's_outermost_heavy_atom_ang": 0.1, "rerun": "So r²SCAN and HSE06 were run again from r²SCAN's own ground state, which stops sooner, with less of that transfer, and those are the values here. Where a transfer is real, the first value may be the better one. PBEsol's correction for the images takes the new dipole too. At first r²SCAN gave 237.11 eV.", "doubt": "Its energy was slow to settle, probably as electrons drifted into a level that the hole pulls down. So every functional's value may include some or all of that transfer, and a measured line may be split, or lie higher. The functionals differ by over 1 eV, which is far more than usual.", "binding_energy_eV": {"r²SCAN": 237.42, "HSE06": 238.25, "PBEsol": 236.8}, "shifts": [{"from": "free MoOCl4's Mo bonded to O and 4 Cl", "eV": {"r²SCAN": -2.66, "HSE06": -2.54, "PBEsol": -2.74}, "initial-state_part_in_r²SCAN_eV": -1.12, "final-state_part_in_r²SCAN_eV": -1.54}], "in_r²SCAN": {"bader_charge_without_and_with_the_hole_e": [2.49, 2.1], "species'_gain_of_bader_electrons_with_the_hole": 0.55, "correction_for_the_hole's_images_already_included_eV": 2.73}}, {"line": "Cl 2p3/2", "atom": "Cl2", "which_is": "Cl in MoOCl4, bonded to Mo, and to Hf of the surface", "atoms_like_it_with_itself": 1, "bond_lengths_ang": {"Mo": [2.57], "surface Hf": [2.86]}, "hydrogen_bonds": ["accepted from O, 2.35 Å from the H"], "height_over_the_clean_face's_outermost_heavy_atom_ang": -0.9, "binding_energy_eV": {"r²SCAN": 203.25, "HSE06": 203.31, "PBEsol": 203.25}, "shifts": [{"from": "free MoOCl4's Cl bonded to Mo", "eV": {"r²SCAN": -2.54, "HSE06": -2.53, "PBEsol": -2.56}, "initial-state_part_in_r²SCAN_eV": -1.57, "final-state_part_in_r²SCAN_eV": -0.97}], "in_r²SCAN": {"bader_charge_without_and_with_the_hole_e": [-0.63, 0.02], "species'_gain_of_bader_electrons_with_the_hole": 0.16, "correction_for_the_hole's_images_already_included_eV": 2.78}}, {"line": "O 1s", "atom": "O3", "which_is": "O in MoOCl4, bonded to Mo", "atoms_like_it_with_itself": 1, "bond_lengths_ang": {"Mo": [1.68]}, "height_over_the_clean_face's_outermost_heavy_atom_ang": 0.5, "rerun": "So r²SCAN and HSE06 were run again from r²SCAN's own ground state, which stops sooner, with less of that transfer, and those are the values here. Where a transfer is real, the first value may be the better one. PBEsol's correction for the images takes the new dipole too. At first r²SCAN gave 536.14 eV.", "doubt": "Its energy was slow to settle, probably as electrons drifted into a level that the hole pulls down. So every functional's value may include some or all of that transfer, and a measured line may be split, or lie higher. ", "binding_energy_eV": {"r²SCAN": 536.28, "HSE06": 536.45, "PBEsol": 536.22}, "shifts": [{"from": "the substrate's own line", "eV": {"r²SCAN": 1.93, "HSE06": 2.1, "PBEsol": 1.71}, "initial-state_part_in_r²SCAN_eV": 2.56, "final-state_part_in_r²SCAN_eV": -0.63}, {"from": "free MoOCl4's O bonded to Mo", "eV": {"r²SCAN": -2.84, "HSE06": -2.77, "PBEsol": -2.9}, "initial-state_part_in_r²SCAN_eV": -1.49, "final-state_part_in_r²SCAN_eV": -1.35}], "in_r²SCAN": {"bader_charge_without_and_with_the_hole_e": [-0.73, -0.52], "species'_gain_of_bader_electrons_with_the_hole": 0.29, "correction_for_the_hole's_images_already_included_eV": 2.84}}, {"line": "Cl 2p3/2", "atom": "Cl4", "which_is": "Cl in MoOCl4, bonded to Mo", "atoms_like_it_with_itself": 1, "bond_lengths_ang": {"Mo": [2.62]}, "hydrogen_bonds": ["accepted from O, 1.96 Å from the H"], "height_over_the_clean_face's_outermost_heavy_atom_ang": -0.5, "binding_energy_eV": {"r²SCAN": 202.68, "HSE06": 202.73, "PBEsol": 202.7}, "shifts": [{"from": "free MoOCl4's Cl bonded to Mo", "eV": {"r²SCAN": -3.11, "HSE06": -3.11, "PBEsol": -3.11}, "initial-state_part_in_r²SCAN_eV": -2.32, "final-state_part_in_r²SCAN_eV": -0.79}], "in_r²SCAN": {"bader_charge_without_and_with_the_hole_e": [-0.69, 0.01], "species'_gain_of_bader_electrons_with_the_hole": 0.17, "correction_for_the_hole's_images_already_included_eV": 2.8}}, {"line": "Cl 2p3/2", "atom": "Cl5", "which_is": "Cl in MoOCl4, bonded to Mo", "atoms_like_it_with_itself": 2, "bond_lengths_ang": {"Mo": [2.3]}, "height_over_the_clean_face's_outermost_heavy_atom_ang": 2.0, "rerun": "So r²SCAN and HSE06 were run again from r²SCAN's own ground state, which stops sooner, with less of that transfer, and those are the values here. Where a transfer is real, the first value may be the better one. PBEsol's correction for the images takes the new dipole too. At first r²SCAN gave 203.15 eV.", "doubt": "Its energy was slow to settle, probably as electrons drifted into a level that the hole pulls down. So every functional's value may include some or all of that transfer, and a measured line may be split, or lie higher. ", "binding_energy_eV": {"r²SCAN": 203.29, "HSE06": 203.4, "PBEsol": 203.26}, "shifts": [{"from": "free MoOCl4's Cl bonded to Mo", "eV": {"r²SCAN": -2.51, "HSE06": -2.44, "PBEsol": -2.55}, "initial-state_part_in_r²SCAN_eV": -1.4, "final-state_part_in_r²SCAN_eV": -1.11}], "in_r²SCAN": {"bader_charge_without_and_with_the_hole_e": [-0.46, 0.1], "species'_gain_of_bader_electrons_with_the_hole": 0.29, "range_of_the_like_atoms'_initial-state_shifts_from_this_one_eV": [0.0, 0.51], "correction_for_the_hole's_images_already_included_eV": 2.99}}, {"line": "Hf 4f7/2", "atom": "Hf6", "which_is": "surface Hf bonded to 6 O, and to Cl of the species", "atoms_like_it_with_itself": 1, "bond_lengths_ang": {"O": [1.99, 2.06, 2.06, 2.2, 2.23, 2.38], "species Cl": [2.86]}, "height_over_the_clean_face's_outermost_heavy_atom_ang": -3.2, "binding_energy_eV": {"r²SCAN": 21.11, "HSE06": 21.12, "PBEsol": 20.71}, "shifts": [{"from": "the substrate's own line", "eV": {"r²SCAN": 0.58, "HSE06": 0.62, "PBEsol": 0.52}, "initial-state_part_in_r²SCAN_eV": 0.67, "final-state_part_in_r²SCAN_eV": -0.09}], "in_r²SCAN": {"bader_charge_without_and_with_the_hole_e": [2.63, 2.75], "correction_for_the_hole's_images_already_included_eV": 2.55}}, {"line": "O 1s", "atom": "O7", "which_is": "surface O bonded to 2 Hf, and to Mo of the species", "atoms_like_it_with_itself": 1, "bond_lengths_ang": {"Hf": [2.2, 2.39], "species Mo": [1.84]}, "height_over_the_clean_face's_outermost_heavy_atom_ang": -1.7, "binding_energy_eV": {"r²SCAN": 535.74, "HSE06": 535.79, "PBEsol": 535.77}, "shifts": [{"from": "the substrate's own line", "eV": {"r²SCAN": 1.39, "HSE06": 1.44, "PBEsol": 1.26}, "initial-state_part_in_r²SCAN_eV": 1.82, "final-state_part_in_r²SCAN_eV": -0.43}], "in_r²SCAN": {"bader_charge_without_and_with_the_hole_e": [-1.09, -0.74], "correction_for_the_hole's_images_already_included_eV": 2.8}}, {"line": "O 1s", "atom": "O8", "which_is": "surface O bonded to 2 H and Hf", "atoms_like_it_with_itself": 1, "bond_lengths_ang": {"H": [0.99, 1.01], "Hf": [2.13]}, "hydrogen_bonds": ["donated to O, 1.61 Å from the H", "donated to Cl, 1.96 Å from the H"], "height_over_the_clean_face's_outermost_heavy_atom_ang": -1.1, "binding_energy_eV": {"r²SCAN": 537.48, "HSE06": 537.51, "PBEsol": 537.35}, "shifts": [{"from": "the substrate's own line", "eV": {"r²SCAN": 3.13, "HSE06": 3.16, "PBEsol": 2.84}, "initial-state_part_in_r²SCAN_eV": 1.72, "final-state_part_in_r²SCAN_eV": 1.41}], "in_r²SCAN": {"bader_charge_without_and_with_the_hole_e": [-1.45, -0.89], "correction_for_the_hole's_images_already_included_eV": 2.71}}, {"line": "O 1s", "atom": "O9", "which_is": "surface O bonded to 3 Hf", "atoms_like_it_with_itself": 1, "bond_lengths_ang": {"Hf": [1.97, 2.07, 2.23]}, "height_over_the_clean_face's_outermost_heavy_atom_ang": -3.8, "binding_energy_eV": {"r²SCAN": 534.48, "HSE06": 534.49, "PBEsol": 534.62}, "shifts": [{"from": "the substrate's own line", "eV": {"r²SCAN": 0.13, "HSE06": 0.14, "PBEsol": 0.11}, "initial-state_part_in_r²SCAN_eV": 0.1, "final-state_part_in_r²SCAN_eV": 0.03}], "in_r²SCAN": {"bader_charge_without_and_with_the_hole_e": [-1.28, -0.78], "correction_for_the_hole's_images_already_included_eV": 2.51}}], "agreement_of_the_functionals": {"shifts_whose_sign_they_agree_on": 10, "shifts_whose_sign_they_disagree_on": 0, "their_mean_span": "0.15 eV, or 7% of the shifts' mean size"}, "clean_face's_top_atoms'_binding_energies_in_r²SCAN_eV": ["O bonded to H and 2 Hf, 2.6 Å deep: 535.39", "O bonded to H and 2 Hf, 1.3 Å deep: 536.52", "Hf bonded to 6 O, 3.3 Å deep: 20.79", "O bonded to H and Hf, 1.5 Å deep: 535.20", "Hf bonded to 7 O, 3.3 Å deep: 20.74", "O bonded to 3 Hf, 3.4 Å deep: 534.43", "O bonded to 4 Hf, 3.5 Å deep: 533.94", "O bonded to 4 Hf, 3.2 Å deep: 534.44"], "structure": {"about": "In Å, with z along the outward normal. The atoms with lines are numbered, and the rest of the species and the slab's nearest atoms follow.", "cell_ang": [[11.045, 0.0, 0.0], [-0.301, 10.819, 0.0], [0.0, 0.0, 25.0]], "atoms": ["Mo1 0.00 0.00 0.00", "Cl2 1.58 1.73 -1.05", "O3 -1.28 1.01 0.38", "Cl4 2.10 -1.43 -0.63", "Cl5 1.24 0.49 1.88", "Hf6 1.23 0.03 -3.31", "O7 -0.35 -0.16 -1.80", "O8 0.77 -3.95 -1.23", "O9 -2.84 2.62 -3.91", "Cl -0.92 -1.94 0.76", "H 1.16 -3.14 -0.81", "H -0.02 -4.31 -0.71", "Hf -1.96 1.37 -2.67", "O 0.36 -0.54 -5.02", "O 2.16 1.57 -4.30", "O 3.23 -0.47 -3.31", "Hf -4.81 3.15 -3.53", "Hf 1.17 -4.35 -3.29", "Hf -2.64 3.78 -5.81", "O -0.23 1.68 -3.63", "H -0.33 3.07 -1.41", "O 1.53 -2.30 -3.67", "O -3.45 5.07 -3.47", "O -0.57 -5.40 -2.87", "O -3.85 3.10 -1.55", "O -1.24 -5.18 -0.11", "O -4.61 3.87 -5.46", "O -1.29 3.02 -1.45", "O -0.87 4.17 -4.99", "O -2.38 1.90 -6.54", "O -2.21 -0.10 -4.05", "O -5.15 1.07 -3.52", "H -0.79 -5.74 0.53", "H -0.67 -5.90 -3.79"]}, "run_times": ["the ground state of a slab in VASP, in PBEsol and then r²SCAN and then HSE06, with its answer to a field (111 atoms): 2,064 s on 16 vCPUs (Intel Xeon).", "a core hole of a slab in VASP, in PBEsol and then r²SCAN and then HSE06, 9 runs (111 atoms): 1,374 to 1,891 s each on 16 vCPUs (AMD EPYC, Intel Xeon).", "a core hole of a slab in VASP, in r²SCAN and then HSE06, 3 runs (111 atoms): 1,556 to 2,624 s each on 16 vCPUs (AMD EPYC, Intel Xeon)."]}